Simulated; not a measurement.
{"formula": "AgAuCr2Se4", "space_group": "P-6m2", "property": "refractive index and optical absorption", "method": {"name": "r²SCAN by independent particles, moved to HSE06's gap, without excitons, local fields, phonons or spin–orbit coupling", "program": "dft", "known_error": "We have no test on magnets, and in our tests on 54 other crystals with direct gaps over 1.2 eV, it missed the refractive index measured below the gap by 3% on average."}, "notes": ["In a magnet one shift for all transitions is crude, and those within an ion's own shell, which colour many such crystals, are missing. If p, d or f levels of Au form a band edge, spin–orbit coupling mixes them, which can brighten a weak or forbidden transition, though not one that parity forbids, and can shrink the spread between polarisations.", "HSE06 can open a false gap in a magnetic chalcogenide, pnictide or intermetallic compound of V, Cr, Fe, Co or Ni that is really a metal, or make a real gap far too wide: in one of our tests three times the measured one.", "The onsets share the error of HSE06's gap. In our tests on 44 magnetic insulators of 3d metals, HSE06 missed the measured gap, mostly an edge of absorption, by 0.7 eV on average, and was usually too wide.", "The remaining notes are on the crystal's structure and ground state.", "With spin–orbit coupling a gap in r²SCAN is usually too narrow, so it needn't be nearer the real one than the gap without.", "r²SCAN can choose the wrong magnetic order, or give one to a crystal that really has none."], "caution": "Some of these results are doubtful; see the notes after them.", "structure": {"cell": {"a": 3.72, "c": 15.119}, "sites": [["Ag", "1a", 0, 0, 0], ["Au", "1d", "1/3", "2/3", 0.5], ["Cr", "2i", "2/3", "1/3", 0.2526], ["Se", "2g", 0, 0, 0.1638], ["Se", "2h", "1/3", "2/3", 0.3403]], "relaxed_in": "r²SCAN", "starting_structure": "a calculated one from the Open Quantum Materials Database"}, "values": {"refractive_index_at_long_wavelengths": 3.0, "electronic_permittivity": 8.99, "refractive_index_at_589_nm": 3.73, "refractive_index_at_589_nm_by_polarisation": {"across c": 3.76, "along c": 3.7}, "birefringence_at_long_wavelengths": 0.185, "birefringence_at_589_nm": 0.062, "abbe_number": null, "onset_of_direct_absorption_at_1_per_μm_eV": 1.96, "onset_above_band_gap_eV": 0.73, "onset_of_direct_absorption_at_10_per_μm_eV": 2.11, "direct_absorption_at_589_nm_per_μm": 9.9, "efficiency_of_an_ideal_solar_cell_0.5_μm_thick_by_direct_absorption_percent": 13.1}, "ground_state": {"method": "r²SCAN", "program": "dft", "energy_above_hull_meV_per_atom": 10, "magnetic_order": "antiferromagnetic"}, "notes_on_the_results": {"notes": ["Every transition is moved up by 0.55 eV, which makes the least direct gap 1.93 eV, as in HSE06. The band gap in HSE06 is 1.24 eV, and without phonons nothing is absorbed between the two.", "The transition across r²SCAN's least direct gap, at Γ, is weak: its Kane energy 2|p|²/m is 0.56 eV, as a mean over polarisations (0.85 across c and 0.00 along c). That is summed over the 2 transitions within about 0.03 eV of the lowest. The first transition at that point whose mean Kane energy is 1 eV or more lies 0.50 eV higher.", "Some polarisation reaches 1 per μm at 1.95 eV, and at 2.24 eV all of them do, a spread of 0.28 eV. By axis, it is first reached at 1.95 eV across c and 2.24 eV along c.", "Up to 9 eV, the mean ε₂, smoothed, has peaks of 12 at 3.1 eV and 10 at 4.8 eV.", "Light of 589 nm lies above the direct gap, so the index there is the real part of a complex one, which we haven't tested and which can change fast with the wavelength. The mean index rises by 0.5969 from 656 to 486 nm, for an Abbe number of 4.6, which doesn't count, since the crystal absorbs at or near those wavelengths.", "Sunlight (AM1.5G) offers 38.2 mA/cm² above the band gap of 1.24 eV, of which a film 500 nm thick on a mirror, with no reflection at its front, absorbs 15.6 by direct transitions. With only the radiative loss of a perfect absorber with that gap, a film's efficiency would be 13.1%. With so indirect a gap a real film also absorbs with a phonon's help, as silicon does, and could be far more efficient.", "Spin–orbit coupling, which is left out, narrows the band gap by an estimated 0.19 eV, and may move the onsets by as much. The absorption at 589 nm could then be much stronger.", "The remaining notes are on the crystal's structure and ground state.", "Without a U, the gap in r²SCAN of a compound with moments on an open d shell can be several times too narrow."]}, "run_times": {"this_property": ["HSE06 single point with band energies (8 atoms, 72 k-points, bands at 2 k-points, spin-polarised): 66 s on 16 vCPUs (AMD EPYC).", "PBEsol+U single point, 6 runs (8 atoms, 16 k-points, spin-polarised): 6 to 13 s each on 4 vCPUs (AMD EPYC), summing to 62 s.", "PBEsol+U search for the lowest filling of the orbitals (8 atoms, 16 k-points, spin-polarised, light settings): 8 s on 4 vCPUs (AMD EPYC).", "HSE06 single point with band energies (8 atoms, 72 k-points, bands at 3 k-points, spin-polarised): 2.2 min on 16 vCPUs (AMD EPYC).", "r²SCAN single point with independent-particle optics, 2 runs (8 atoms, 300 k-points, spin-polarised): 79 s (1 k-point for the optics, 23 empty bands) and 21 min (45 empty bands) on 4 vCPUs (AMD EPYC).", "Together these used 2.4 vCPU-hours."]}}